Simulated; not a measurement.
{"material": "amorphous SiO₂/largely crystalline HfO₂ with an oxide layer of 75% Ge and 25% Be", "family": "dipole layers between amorphous silica and largely crystalline hafnia", "design": {"dopant": "Ge", "codopant": "Be", "share": 25}, "added_cations_1e14_per_cm2": {"Be": 1.81, "Ge": 5.44}, "method": "Learned potentials made this structure. NEP89 quenched the two films, and PET-MAD relaxed them, and then, with every mass set to 25 u, melted the middle of the stack at 5000 K, held it at 3200 K for 4.5 ps, cooled it to 1400 K in 9 ps and then to 100 K, and relaxed it. r²SCAN at 500 eV (PAW, Γ point, dipole correction) then relaxed it for up to 12 steps, towards 0.12 eV/Å. Atoms tagged 0 stayed where the potentials put them, and those tagged 2 moved as one body. The undoped stacks' and crystalline oxides' values were calculated beforehand in the DFT code, with the same PAW files. A threshold shift is the vacuum step of a blank, which is the same stack with a layer of HfO₂, less this stack's.", "check_against_measurements": "This method missed its check: for six elements, differences between mean shifts were 0.32 V off, where 0.25 was allowed and predicting no change gives 0.44. That supports a large change's direction, and not its size. The other quantities are unchecked. No measured shift was compared for Be. No measured shift was compared for Ge.", "limits": "There is no silicon channel, gate metal or fixed charge, and the layer was put at the interface by hand. The potentials have no explicit long-range electrostatics. PET-MAD's energies favour large dipoles more than r²SCAN's do, so it probably exaggerates differences between layers. The slab's free faces can set its gap. The melt's height is fixed by an assumed volume for each oxide, which the added thickness mostly repeats.", "note": "This is one small glass. Its step scatters from glass to glass by 0.6 to 1.2 V, depending on the layer, so only the mean of many is a prediction. A state's shares are as the DFT code divides it among the atoms, and another division would give other shares.", "zero_of_the_shifts": "The blank only adds HfO₂ to HfO₂, which should shift nothing, yet its vacuum step lies 0.26 ± 0.05 V from that of the stack with no layer, for an unknown cause. So the zero of these shifts is unsure by about that much, and those from the blank were mostly more negative than the measured ones. This layer's mean shift is negative from the blank and positive from the stack with no layer, so the calculation doesn't show which way it moves a threshold.", "threshold_shift_of_all_cells_V": {"mean": -0.013, "standard_error": 0.083, "cells": 125, "mean_from_the_stack_with_no_layer": 0.26}, "r2SCAN": {"vacuum_step_hafnia_less_silica_eV": -1.39, "slab_gap_eV": 3.988, "highest_filled_state_shares": {"O": 0.95, "Si": 0.0, "Hf": 0.03, "Ge": 0.01, "Be": 0.0}, "lowest_empty_state_shares": {"O": 0.54, "Si": 0.02, "Hf": 0.28, "Ge": 0.16, "Be": 0.01}, "threshold_shift_V": 0.021, "largest_force_left_eV_per_angstrom": 0.072, "dopants": {"Be": {"effective_coordination_number": 2.83, "oxygen_bond_angstrom": 1.538, "share_of_its_oxygens_on_Si": 0.5, "share_of_its_oxygens_on_Hf": 0.0}, "Ge": {"effective_coordination_number": 3.93, "oxygen_bond_angstrom": 1.763, "share_of_its_oxygens_on_Si": 0.32, "share_of_its_oxygens_on_Hf": 0.55}}, "Si_O_Si_bridges": 43, "oxygens_on_one_Si": 10, "O_O_bonds": 0}, "structure_from_the_learned_potentials": {"cell_angstrom": [10.5, 10.5, 29.0], "elements": "O O Si O O O O Si Si O O Si O O O Si O O Si Si Si O O Si O O O Si O O Si Si O O O O O Si Si O O O Si Si O O Si O O Si O O O O O O O O O Si O Si Si O O O O Si Si O O Si Hf O O O Hf Hf O O O Hf O Hf O Hf Hf O O Hf Hf O O O O Hf O O O O Hf Hf O Hf Hf O O O O O O O O O Hf Hf Hf Hf O O O O O Hf O O Hf O O O O Hf O O O Hf Hf O O O Hf O O O Ge O Be O O O O O Ge Ge O Ge Be O Ge O O Ge O O O O", "tags": "1000101110101100011011011111001100111011010100010001010111100101000010001122121211112122222221222112121221121122111212221221111111121222112212211111111111111111111111", "positions_angstrom": [[9.769, 3.32, 9.661], [0.514, 7.755, 8.137], [7.578, 5.099, 6.175], [5.448, 2.96, 7.53], [1.082, 8.147, 14.167], [6.96, 9.418, 5.958], [9.44, 7.04, 13.101], [9.225, 4.633, 10.456], [2.55, 0.597, 9.555], [1.35, 4.02, 5.591], [3.13, 9.764, 13.535], [0.034, 3.964, 6.575], [1.267, 1.589, 9.48], [5.511, 0.345, 10.959], [3.249, 5.728, 5.821], [6.077, 6.374, 8.429], [7.47, 6.648, 5.602], [9.747, 6.012, 9.756], [10.202, 1.776, 9.857], [3.808, 7.034, 6.585], [6.308, 3.607, 10.511], [7.595, 4.608, 10.488], [5.039, 7.69, 5.757], [10.163, 0.682, 12.792], [1.084, 7.777, 11.59], [9.887, 1.35, 11.358], [7.016, 2.248, 9.997], [5.25, 7.158, 11.295], [6.71, 7.757, 7.862], [0.316, 5.029, 7.767], [6.743, 0.672, 9.873], [2.729, 0.621, 12.68], [4.504, 6.445, 7.959], [2.979, 3.756, 7.662], [9.948, 9.573, 12.69], [2.694, 0.186, 11.106], [9.866, 4.541, 11.946], [4.164, 3.02, 8.486], [0.106, 8.114, 12.856], [2.737, 8.882, 16.099], [4.05, 3.232, 5.338], [1.877, 6.095, 9.727], [5.555, 2.891, 5.923], [2.566, 8.627, 14.504], [9.461, 0.794, 8.769], [3.743, 1.508, 8.895], [9.966, 0.881, 7.24], [7.748, 10.206, 10.769], [0.534, 10.145, 6.927], [2.902, 4.169, 6.071], [2.411, 9.718, 8.667], [6.003, 6.509, 10.028], [6.595, 4.036, 5.411], [5.816, 3.55, 12.049], [0.008, 2.388, 6.963], [6.814, 10.341, 13.421], [6.064, 8.404, 11.87], [2.487, 5.682, 12.385], [3.7, 7.532, 10.96], [0.559, 6.25, 8.778], [9.084, 4.483, 6.01], [6.551, 9.92, 11.884], [1.488, 8.949, 7.581], [4.874, 3.849, 9.728], [8.576, 0.774, 6.43], [6.12, 1.372, 5.748], [6.996, 5.216, 7.711], [7.029, 0.372, 6.684], [2.277, 6.769, 11.149], [2.605, 8.134, 6.695], [6.599, 0.377, 8.309], [6.583, 7.89, 6.238], [2.067, 2.044, 18.167], [2.951, 9.245, 19.976], [6.542, 5.536, 23.653], [1.624, 0.288, 21.847], [7.218, 5.412, 17.99], [2.734, 9.035, 22.129], [0.585, 4.046, 17.501], [9.4, 3.786, 21.649], [5.534, 8.822, 19.588], [1.958, 5.568, 18.308], [0.379, 2.214, 19.517], [9.673, 3.788, 19.538], [4.1, 2.038, 23.618], [1.964, 9.287, 18.16], [0.148, 0.285, 23.235], [4.154, 0.289, 21.653], [9.349, 2.038, 23.609], [2.737, 2.038, 22.138], [7.984, 5.535, 22.126], [9.347, 5.541, 23.605], [6.544, 9.031, 23.654], [5.536, 2.318, 19.536], [1.291, 2.036, 23.662], [5.399, 0.282, 23.238], [4.151, 3.785, 21.654], [3.244, 0.347, 17.974], [3.649, 7.295, 14.423], [6.87, 3.783, 21.847], [4.55, 7.035, 19.636], [5.398, 7.283, 23.232], [6.315, 2.449, 13.966], [5.398, 3.784, 23.239], [7.986, 2.035, 22.131], [5.512, 5.179, 19.773], [2.907, 5.867, 20.087], [1.621, 3.786, 21.848], [5.887, 0.342, 18.205], [8.12, 7.372, 18.103], [9.398, 7.285, 21.642], [6.87, 0.284, 21.844], [8.214, 5.526, 19.914], [8.542, 5.468, 16.483], [7.148, 1.874, 18.001], [0.146, 3.786, 23.237], [6.953, 9.091, 18.124], [2.734, 5.538, 22.132], [1.29, 5.538, 23.656], [9.402, 0.29, 21.647], [3.137, 7.467, 18.146], [4.148, 7.283, 21.648], [6.543, 2.032, 23.658], [4.443, 0.292, 19.591], [3.145, 3.858, 18.713], [0.745, 0.408, 17.906], [9.738, 0.307, 19.469], [8.4, 0.136, 18.03], [3.388, 5.51, 16.615], [0.079, 4.984, 14.682], [8.33, 1.899, 19.954], [0.146, 7.285, 23.229], [8.334, 9.053, 20.046], [1.617, 7.286, 21.837], [4.101, 9.034, 23.604], [7.984, 9.034, 22.124], [4.348, 7.491, 16.461], [0.638, 6.646, 17.11], [6.868, 7.285, 21.836], [1.292, 9.032, 23.654], [9.502, 7.3, 19.551], [9.35, 9.036, 23.599], [4.099, 5.538, 23.609], [0.31, 8.824, 19.273], [4.54, 3.711, 19.816], [5.78, 3.885, 17.071], [5.076, 2.451, 12.964], [7.375, 1.373, 16.087], [5.585, 6.66, 17.834], [3.098, 2.64, 16.453], [1.21, 0.985, 13.183], [8.232, 3.613, 18.155], [4.194, 3.964, 16.255], [9.359, 5.305, 13.441], [0.27, 5.588, 19.583], [7.449, 1.183, 14.398], [6.75, 3.823, 13.329], [5.844, 8.738, 16.462], [10.252, 5.288, 16.381], [3.767, 1.78, 12.938], [7.776, 4.777, 13.769], [3.854, 5.732, 13.475], [9.122, 1.331, 13.858], [5.248, 6.094, 12.516], [3.008, 1.811, 20.033], [4.381, 4.398, 14.452]]}, "structure_after_r2SCAN": {"cell_angstrom": [10.5, 10.5, 29.0], "elements": "O O Si O O O O Si Si O O Si O O O Si O O Si Si Si O O Si O O O Si O O Si Si O O O O O Si Si O O O Si Si O O Si O O Si O O O O O O O O O Si O Si Si O O O O Si Si O O Si Hf O O O Hf Hf O O O Hf O Hf O Hf Hf O O Hf Hf O O O O Hf O O O O Hf Hf O Hf Hf O O O O O O O O O Hf Hf Hf Hf O O O O O Hf O O Hf O O O O Hf O O O Hf Hf O O O Hf O O O Ge O Be O O O O O Ge Ge O Ge Be O Ge O O Ge O O O O", "tags": "1000101110101100011011011111001100111011010100010001010111100101000010001122121211112122222221222112121221121122111212221221111111121222112212211111111111111111111111", "positions_angstrom": [[9.783, 3.293, 9.66], [0.514, 7.755, 8.137], [7.578, 5.099, 6.175], [5.448, 2.96, 7.53], [1.085, 8.018, 14.187], [6.96, 9.418, 5.958], [9.422, 6.981, 13.118], [9.237, 4.606, 10.451], [2.569, 0.583, 9.56], [1.35, 4.02, 5.591], [3.149, 9.552, 13.473], [0.034, 3.964, 6.575], [1.282, 1.565, 9.508], [5.579, 0.277, 10.98], [3.249, 5.728, 5.821], [6.077, 6.374, 8.429], [7.47, 6.648, 5.602], [9.749, 5.993, 9.753], [10.217, 1.752, 9.872], [3.808, 7.034, 6.585], [6.327, 3.549, 10.519], [7.606, 4.561, 10.498], [5.039, 7.69, 5.757], [10.258, 0.586, 12.769], [1.117, 7.596, 11.628], [9.91, 1.307, 11.371], [7.05, 2.193, 10.018], [5.276, 7.066, 11.309], [6.71, 7.757, 7.862], [0.316, 5.029, 7.767], [6.787, 0.617, 9.876], [2.811, 0.469, 12.684], [4.504, 6.445, 7.959], [2.979, 3.756, 7.662], [10.044, 9.481, 12.62], [2.764, 0.129, 11.089], [9.898, 4.509, 11.926], [4.164, 3.02, 8.486], [0.13, 8.004, 12.862], [2.818, 8.649, 16.052], [4.05, 3.232, 5.338], [1.897, 6.05, 9.682], [5.555, 2.891, 5.923], [2.604, 8.421, 14.461], [9.461, 0.794, 8.769], [3.743, 1.508, 8.895], [9.966, 0.881, 7.24], [7.797, 10.098, 10.703], [0.534, 10.145, 6.927], [2.902, 4.169, 6.071], [2.411, 9.718, 8.667], [6.023, 6.462, 10.022], [6.595, 4.036, 5.411], [5.828, 3.434, 12.05], [0.008, 2.388, 6.963], [6.965, 10.201, 13.371], [6.091, 8.312, 11.87], [2.55, 5.448, 12.281], [3.718, 7.426, 11.0], [0.559, 6.25, 8.778], [9.084, 4.483, 6.01], [6.628, 9.81, 11.846], [1.488, 8.949, 7.581], [4.895, 3.817, 9.737], [8.576, 0.774, 6.43], [6.12, 1.372, 5.748], [6.996, 5.216, 7.711], [7.029, 0.372, 6.684], [2.312, 6.623, 11.14], [2.605, 8.134, 6.695], [6.599, 0.377, 8.309], [6.583, 7.89, 6.238], [2.16, 1.756, 18.097], [3.068, 8.949, 19.909], [6.67, 5.244, 23.585], [1.751, -0.004, 21.779], [7.267, 5.127, 17.932], [2.862, 8.743, 22.06], [0.636, 3.827, 17.417], [9.528, 3.494, 21.58], [5.635, 8.54, 19.521], [2.034, 5.307, 18.257], [0.474, 1.951, 19.422], [9.76, 3.514, 19.463], [4.228, 1.746, 23.549], [2.047, 9.002, 18.108], [0.276, -0.008, 23.166], [4.281, -0.004, 21.585], [9.477, 1.745, 23.54], [2.865, 1.745, 22.069], [8.112, 5.243, 22.057], [9.475, 5.248, 23.536], [6.672, 8.739, 23.585], [5.63, 2.035, 19.451], [1.419, 1.744, 23.593], [5.527, -0.01, 23.17], [4.279, 3.493, 21.585], [3.332, 0.07, 17.915], [3.639, 7.061, 14.356], [6.998, 3.491, 21.778], [4.639, 6.762, 19.561], [5.525, 6.991, 23.163], [6.459, 2.3, 13.911], [5.526, 3.492, 23.17], [8.114, 1.743, 22.062], [5.595, 4.889, 19.698], [3.01, 5.584, 20.009], [1.748, 3.494, 21.779], [5.979, 0.05, 18.128], [8.183, 7.078, 18.05], [9.526, 6.992, 21.574], [6.998, -0.008, 21.775], [8.311, 5.246, 19.849], [8.596, 5.184, 16.429], [7.257, 1.57, 17.976], [0.273, 3.493, 23.168], [7.03, 8.794, 18.04], [2.862, 5.245, 22.063], [1.418, 5.246, 23.587], [9.53, -0.003, 21.578], [3.217, 7.197, 18.079], [4.276, 6.991, 21.579], [6.671, 1.74, 23.589], [4.546, 0.004, 19.519], [3.222, 3.582, 18.634], [0.831, 0.116, 17.859], [9.834, 0.002, 19.397], [8.495, -0.172, 17.954], [3.412, 5.257, 16.533], [0.129, 4.884, 14.621], [8.439, 1.592, 19.885], [0.273, 6.993, 23.16], [8.444, 8.768, 19.972], [1.745, 6.994, 21.768], [4.228, 8.741, 23.535], [8.112, 8.742, 22.055], [4.406, 7.226, 16.384], [0.66, 6.441, 17.133], [6.996, 6.993, 21.768], [1.42, 8.74, 23.585], [9.597, 7.011, 19.472], [9.477, 8.744, 23.53], [4.226, 5.246, 23.54], [0.413, 8.538, 19.237], [4.619, 3.42, 19.74], [5.815, 3.663, 16.979], [5.166, 2.289, 12.974], [7.465, 1.136, 16.049], [5.646, 6.39, 17.759], [3.148, 2.384, 16.371], [1.301, 0.876, 13.166], [8.278, 3.335, 18.115], [4.234, 3.718, 16.179], [9.372, 5.24, 13.427], [0.362, 5.294, 19.551], [7.572, 1.031, 14.364], [6.799, 3.706, 13.308], [5.9, 8.464, 16.385], [10.312, 5.08, 16.337], [3.882, 1.574, 13.017], [7.787, 4.708, 13.72], [3.895, 5.514, 13.397], [9.252, 1.204, 13.882], [5.3, 5.966, 12.494], [3.13, 1.55, 19.964], [4.446, 4.185, 14.376]]}, "run_times": ["melt and quench of 2 cells with the learned potential PET-MAD, 64 runs (166 atoms): 2,776 to 7,722 s each on 4 vCPUs (AMD EPYC, Intel Xeon).", "r²SCAN relaxation, 128 runs (166 atoms): 108 to 814 s each on 16 vCPUs (AMD EPYC, Intel Xeon).", "HSE06 single point, 4 runs (166 atoms): 473 to 689 s each on 16 vCPUs (AMD EPYC)."]}